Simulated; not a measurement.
{"formula": "HfNbMo2", "space_group": "P4/mmm", "property": "relaxed structure and formation energy", "method": {"name": "r²SCAN", "program": "dft", "known_error": "On alloys and other crystals with few anions or none in our tests, it missed measured formation enthalpies by 0.05 eV per atom and volumes by 1.5% on average. Its competing phases and elements may have used any of our builds. Put on one zero, their energies agreed within 0.13 meV per atom in nine of ten, but about one magnetic run in fifty ended in another state."}, "notes": ["A learned potential took the relaxation's first steps, and DFT finished it. No distortion of lower symmetry was looked for, except any that an order of spins or orbitals brings, so the crystal may be unstable against one.", "The values with spin–orbit coupling rest on a further run, with no atom moved. All the others leave it out.", "The hull is built from a list of measured and predicted phases of these elements, in the same method. Most of those were relaxed by a learned potential and then loosely by DFT, which in a few left the potential's cell as it was.", "In our tests the cohesive energies of 22 transition metals missed by 0.4 eV per atom on average, and a compound carries its elements' errors in proportion.", "The states at the Fermi level are averaged over about 0.1 eV.", "The formation energy is relative to hcp Hf, bcc Nb and bcc Mo.", "Our list of phases has no other structure of this formula, so none was compared."], "values": {"formation_energy_eV_per_atom": -0.046, "energy_above_hull_meV_per_atom": 94, "cohesive_energy_eV_per_atom": 6.06, "band_gap_eV": 0.0, "states_at_fermi_level_per_eV_per_atom": 1.12, "unenhanced_sommerfeld_coefficient_mJ_per_K2_per_mol_of_atoms": 2.64, "density_g_per_cm3": 11.06, "volume_Å3_per_atom": 17.39, "magnetic_order": "none", "formation_energy_with_spin_orbit_eV_per_atom": -0.05, "band_gap_with_spin_orbit_eV": 0.0, "states_at_fermi_level_with_spin_orbit_per_eV_per_atom": 1.11, "dimensions_of_bonding": 3, "is_polar": false, "nearest_neighbours_Å": {"Nb–Mo": 2.78, "Hf–Mo": 2.88}, "neighbours": {"Hf": "8 Mo at 2.88 Å, 4 Hf at 3.24 Å and 2 Nb at 3.31 Å", "Nb": "8 Mo at 2.78 Å, 4 Nb at 3.24 Å and 2 Hf at 3.31 Å", "Mo": "4 Nb at 2.78 Å, 4 Hf at 2.88 Å and 5 Mo (1 at 3.13 and 4 at 3.24 Å)"}, "lowest_mixture_of_other_formulas": [{"formula": "Hf2NbMo3", "space_group": "R-3m", "share_of_atoms": 0.667, "formation_energy_eV_per_atom": -0.143, "structure_is_by_analogy": true}, {"formula": "Nb5Mo4", "space_group": "P-3m1", "share_of_atoms": 0.25, "formation_energy_eV_per_atom": -0.125, "structure_is_by_analogy": true}, {"formula": "HfMo2", "space_group": "Fd-3m", "share_of_atoms": 0.083, "formation_energy_eV_per_atom": -0.166, "structure_is_from": "the Materials Project"}], "energy_above_that_mixture_meV_per_atom": 94}, "structure": {"cell": {"a": 3.244, "c": 6.612}, "sites": [["Hf", "1a", 0, 0, 0], ["Nb", "1b", 0, 0, 0.5], ["Mo", "2h", 0.5, 0.5, 0.2631]], "relaxed_in": "r²SCAN", "before_relaxation": {"source": "a calculated one from the Alexandria database", "space_group": "P4/mmm", "cell": {"a": 3.26, "c": 6.616}, "sites": [["Hf", "1a", 0, 0, 0], ["Nb", "1b", 0, 0, 0.5], ["Mo", "2h", 0.5, 0.5, 0.2607]]}}, "notes_on_the_results": {"notes": ["No lower state came from starting with parallel or opposed spins."]}, "run_times": {"relaxation_and_ground_state": ["The learned potential PET-MAD, first guess at the structure, which DFT may not use (4 atoms): 10 s on 4 vCPUs (AMD EPYC).", "r²SCAN single point, 17 runs: from 6 s (4 atoms, 512 k-points, light settings) to 23 s (8 atoms, 256 k-points, spin-polarised, light settings) on 4 vCPUs, summing to 3.4 min.", "r²SCAN relaxation (4 atoms, 512 k-points, 5 steps): 9 s on 4 vCPUs (AMD EPYC).", "r²SCAN relaxation (4 atoms, 2,800 k-points, 5 steps): 7 s on 16 vCPUs (AMD EPYC).", "r²SCAN single point with band energies (4 atoms, 576 k-points, bands at 269 k-points): 15 s on 4 vCPUs (AMD EPYC).", "r²SCAN single point with density of states (4 atoms, 2,000 k-points): 22 s on 4 vCPUs (AMD EPYC).", "r²SCAN+SOC single point with density of states (4 atoms, 2,000 k-points): 15 s on 16 vCPUs (AMD EPYC).", "Together these used 23 vCPU-minutes."]}}